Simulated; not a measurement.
{"film": "amorphous In–Ga–Zn oxide (In:Ga:Zn = 10:1:1)", "defect": "one added H", "method": "Plane-wave PAW DFT in VASP 6.6.1, with the potentials In_d, Ga_d_GW, Zn, O and H, at 450 eV, in a periodic amorphous cell of about 72 metal atoms, made self-consistent at the one k-point (¼, ¼, ¼). Each run begins with a rough one in PBEsol, which in a charged cell gives a BRMIX warning, as it starts from neutral atoms. Every run is a single point at a structure that r²SCAN relaxed in our DFT code, in a cell that a learned potential had quenched. A defect's structure is a minimum from a search about one site. It needn't be the lowest there, nor its charge the stable one. The cell has one defect for about 100 O, and a uniform background cancels any charge. Its O are matched to the perfect film's by the least movement, which also names any vacant site, and a distance from the defect is from the nearest of that site and its H. r²SCAN and LAK are meta-GGAs, and HSE06 is a screened hybrid. A shift is a core electron's binding energy, as XPS sees it, less its element's mean in the perfect cell. An initial-state shift has no hole, and is that of the depth of r²SCAN's 1s level, for the metals too. A shift with the hole comes from the cost in total energy of taking an electron from one atom's O 1s, In 3d, Ga 2p or Zn 2p shell and out of the cell, while the valence electrons relax, without spin, and the atoms and the other core electrons are held. That cost less the 1s level's depth is set against its mean over eight O, or two atoms of that metal, drawn at random from the perfect cell, and the difference is added to the initial-state shift. A defect's cell is aligned with the perfect one on the levels of the half of the atoms that lie furthest from the defect. The atoms described are any hydroxyl's O, the nearest metal to any H on metal and, where electrons are trapped, the nearby metal or pair of metals whose spheres gain most s electrons in r²SCAN. Beside an H, those must also match the metals that hold the electrons in our DFT code. If that leaves no O or no metal, the most changed one is added, which is that within 4 Å whose 1s level the defect moves most, up or down. In, Ga and Zn count as bonded to O within 2.65, 2.35 and 2.5 Å, and to H within 2.45, 2.2 and 2.25, and H to O within 1.3.", "film's_making": "The film is modelled by 7 cubic, periodic and stoichiometric cells of 177 atoms, with no surface and no hydrogen of their own. A learned potential cooled each from a melt, at 30 K/ps from 1,900 to 700 K, at no pressure. Most compositions were cooled more slowly, but those like this one then tend to crystallise. 1 more of this film's cells was dropped for beginning to crystallise. r²SCAN relaxed the cells to zero pressure, though a cube keeps a shear stress of about 1 GPa, and aged them: it put a vacancy (neutral, and +2) or a proton at each O, or a hydride beside each metal atom, relaxed, undid that and relaxed again, and kept any form that was over 0.04 eV lower with no O–O or metal–metal bond. A wider search can still find lower ones. A sputtered or ALD film isn't made so, and its structure may differ.", "known_errors": "An initial-state shift can have the wrong sign beside a defect: in our first 450 or so defects, r²SCAN's hole added 0.4 to 1.0 eV at a hydroxyl, and took 0.3 to 1.0 eV from a metal with trapped electrons, 0.2 ± 0.1 from a hydride's metal and 0.1 ± 0.2 from an O beside a vacancy. Beside a charged defect that was alone, with no free carriers, the shifts would be roughly 0.2 eV higher for each positive charge and lower for each negative one, which can be 100% of them, and that isn't added. The few drawn atoms leave the zero of the shifts with a hole unsure by about 0.04 eV, or 8% of a shift of 0.5 eV. In five defects' cells, a cutoff of 600 eV or four k-points moved r²SCAN's shifts by at most 0.01 eV, or 2% of their mean size. Between gases, such shifts were within about 5% of those of PySCF with all electrons, though each metal had only two or three gases. No larger cell was tried, and no second code has repeated a film.", "lab_check": "Against hydroxyls' measured O 1s shifts in eight crystalline hydroxides and oxyhydroxides, r²SCAN's were 14% (0.16 eV) off on average, mostly too small, which passes our bar of 25%. LAK's and HSE06's were 12% off. In amorphous InGaZnO₄, ZnGa₂O₄ and ZnAl₂O₄, seven separations of O 1s from a metal's line, less the same in that metal's own oxide, were 92% (0.23 eV) off in r²SCAN, which misses that bar, though the sources themselves scatter by 0.1 to 0.3 eV. The shifts of metal–metal bonds in GaSe and InSe had the right sign and were 33% too small, but are too few for a test. No shift at a vacancy or a hydride was checked.", "series": "XPS shifts: added H atoms in amorphous In–Ga–Zn oxide (In:Ga:Zn = 10:1:1)", "cell": {"name": "cell 2, site 94", "atoms_with_no_defect": "In60 Ga6 Zn6 O105", "side_Å": 13.31, "film's_density_g/cm³": 6.57}, "charge": "−1", "hydrogen_is": "a hydroxyl", "atoms_within_4_Å_of_the_defect_or_described_below,_by_their_numbers_in_this_cell,_xyz_in_Å": "H 177: 0.00 0.00 0.00; O 142: -0.96 0.21 0.09; O 94: 1.82 -0.38 -0.46; Ga 60: -1.25 1.68 -1.16; O 146: 0.29 -2.02 1.84; In 25: -1.64 -1.16 1.94; O 86: 0.41 2.06 -1.99; In 42: -2.11 -1.50 -1.46; O 150: -1.83 0.38 -2.35; O 161: -0.19 -2.48 -1.78; In 16: 2.37 -1.37 1.40; In 30: 2.42 1.47 -1.21; O 129: -1.48 0.67 2.77; O 173: 1.96 2.55 0.52; O 152: -2.06 -2.56 0.43; In 13: 2.07 -2.02 -1.80; In 2: -0.08 -3.57 0.15; In 35: -1.90 2.50 1.80; In 40: -0.16 0.58 -3.65; O 109: 2.29 0.10 2.96; O 138: 2.06 -3.22 0.06; O 176: 1.43 -0.76 -3.47; In 45: 0.26 3.83 0.54", "about_this_form": ["Its H is bonded as at charge +1, and metals nearby trap the two further electrons. Except in Ga-rich films with no In, such forms nearly always lie over their site's form at +1 in HSE06, even with the Fermi level at the conduction edge.", "The film doesn't go back once this defect is undone, so its changes include a lasting rearrangement."], "atoms": [{"line": "O 1s of atom 142", "is": "a hydroxyl's O", "neighbours_(and_how_many_O_each_metal_has)": "Ga at 1.95 Å (4 O), In at 2.40 Å (6 O), In at 2.58 Å (6 O); H at 0.989 Å", "from_the_defect_Å": 0.99, "in_the_perfect_film": "Ga at 1.82 Å (4 O), In at 2.04 Å (5 O), In at 2.08 Å (5 O)", "moved_from_there_Å": 2.3, "initial-state_shift_in_r²SCAN_eV": 0.67, "of_which_the_change_from_the_perfect_film_eV": 0.37, "shift_with_the_hole_eV": {"r²SCAN": 1.34, "LAK": 1.46, "HSE06": 1.34}}, {"line": "In 3d of atom 35", "is": "a metal with a share of the trapped electrons", "neighbours": "O at 2.11, 2.23, 2.25 and 2.27 Å; nearest metal In at 2.83 Å", "from_the_defect_Å": 3.62, "in_the_perfect_film": "O at 2.04, 2.10, 2.14, 2.16 and 2.17 Å; nearest metal Zn at 2.99 Å", "moved_from_there_Å": 0.32, "s_electrons_gained_in_r²SCAN": 0.11, "initial-state_shift_in_r²SCAN_eV": 0.44, "of_which_the_change_from_the_perfect_film_eV": 0.31, "shift_with_the_hole_eV": {"r²SCAN": -0.14, "LAK": -0.16, "HSE06": -0.18}}, {"line": "In 3d of atom 45", "is": "a metal with a share of the trapped electrons", "neighbours": "O at 2.10, 2.13, 2.16 and 2.35 Å; nearest metal In at 2.83 Å", "from_the_defect_Å": 3.87, "in_the_perfect_film": "O at 2.05, 2.08, 2.09, 2.10 and 2.33 Å; nearest metal Ga at 3.10 Å", "moved_from_there_Å": 0.44, "s_electrons_gained_in_r²SCAN": 0.08, "initial-state_shift_in_r²SCAN_eV": 0.38, "of_which_the_change_from_the_perfect_film_eV": 0.22, "shift_with_the_hole_eV": {"r²SCAN": -0.12, "LAK": -0.16, "HSE06": -0.15}}], "other_atoms_within_4_Å": {"columns": "the atom (and its neighbours), its distance from the defect in Å, its initial-state shift in r²SCAN, and the change in that from the perfect film, in eV", "rows": ["O 94 (In3) 1.92 -0.18 0.21", "Ga 60 (4 O) 2.39 0.58 0.43", "O 146 (In4) 2.75 -0.37 -0.08", "In 25 (6 O, was 5 O) 2.80 -0.06 -0.16", "O 86 (In3Ga) 2.89 0.40 -0.03", "In 42 (6 O, was 5 O) 2.97 -0.14 -0.05", "O 150 (In2Ga) 3.00 -0.19 -0.36", "O 161 (In4) 3.06 0.15 0.01", "In 16 (6 O) 3.07 -0.76 -0.03", "In 30 (5 O) 3.08 0.20 -0.01", "O 129 (In3) 3.21 -0.26 -0.23", "O 173 (In3) 3.26 -0.01 -0.03", "O 152 (In3Zn) 3.32 -0.18 -0.12", "In 13 (6 O) 3.41 -0.36 0.07", "In 2 (7 O, was 6 O) 3.57 -0.21 -0.03", "In 40 (5 O) 3.70 -0.22 -0.08", "O 109 (In3) 3.75 -0.32 -0.06", "O 138 (In4) 3.83 -0.14 -0.06", "O 176 (In3) 3.83 -0.22 0.07"]}, "initial-state_shifts_in_r²SCAN_of_the_cell's_104_O_other_than_a_hydroxyl's": {"mean_change_from_the_perfect_film_of_the_11_within_4_Å_eV": -0.06, "greatest_eV": {"here": 1.02, "at_the_same_sites_in_the_perfect_film": 1.03}, "number_over_+0.8_eV": {"here": 1, "at_the_same_sites_in_the_perfect_film": 2}}, "rough_addition_to_the_shifts_beside_the_defect_if_it_were_alone,_with_no_background_or_free_carriers,_as_a_point_charge_in_the_film's_calculated_static_permittivity_eV": -0.18, "mean_seconds_for_one_hole_on_16_vCPUs,_with_the_last_two_starting_from_r²SCAN's_orbitals": {"the start in PBEsol": 305, "r²SCAN": 453, "LAK": 561, "HSE06": 3182}, "run_times": ["r²SCAN ground state, with core levels and field gradients, in VASP, 2 runs (177 to 178 atoms): 630 to 707 s each on 16 vCPUs (Intel Xeon).", "single points with a core hole in r²SCAN, then LAK, then HSE06, in VASP, 3 runs (178 atoms): 3,336 to 5,268 s each on 16 vCPUs (AMD EPYC).", "LAK ground state, with core levels and field gradients, in VASP (178 atoms): 883 s on 16 vCPUs (Intel Xeon).", "HSE06 ground state, with core levels and field gradients, in VASP (178 atoms): 3,793 s on 16 vCPUs (AMD EPYC)."]}